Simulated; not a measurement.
{"formula": "WS2", "space_group": "P6_3/mmc", "property": "Seebeck coefficient against doping and temperature", "of": {"carriers": "holes"}, "method": {"name": "Boltzmann equation at a constant relaxation time, on HSE06's bands with spin–orbit coupling, as our own script fitted them to its levels and r²SCAN's", "program": "The DFT code and BoltzTraP2 26.3.1", "known_error": "In our only tests with gaps over 1 eV in r²SCAN, on three oxides and TiCoSb, whose gaps reach 2.2 eV, it fell short of all 14 measured coefficients, typically by a third. Our checks add no k-points between the lines that a note describes, so a value can occasionally be off by several times what they show, above all where many bands cross near an edge, as in a supercell."}, "notes": ["Each mass is that of one parabolic band with as many holes and the same conductivity or Seebeck coefficient.", "The values without an axis are for grains of all orientations side by side.", "While one sign of carrier conducts, the coefficient depends on how the relaxation time changes with energy, and not on its length. The second set of values has scattering in proportion to the density of states, which in doped crystals missed measurements by more, nearly always falling short, and sometimes had the wrong sign.", "Doping only moves the Fermi level in the static crystal's bands, which is crude at 10²¹ per cm³. Phonon drag and polarons are left out, and whether the crystal can be so doped or so heated isn't calculated.", "The remaining notes are on the crystal's structure and ground state.", "The gap in r²SCAN+rVV10 is typically 20 to 30% too narrow, by our tests."], "structure": {"cell": {"a": 3.17, "c": 12.492}, "sites": [["W", "2c", "1/3", "2/3", 0.25], ["S", "4f", "1/3", "2/3", 0.6249]], "relaxed_in": "r²SCAN+rVV10", "starting_structure": "a measured one from the Crystallography Open Database"}, "values": {"net_doping_per_cm3": [1e+18, 1e+19, 1e+20, 1e+21], "seebeck_coefficient_microvolt_per_K": {"300 K": [431, 238, 82, 35], "600 K": [523, 327, 148, 62], "900 K": [583, 386, 201, 85]}, "seebeck_coefficient_with_scattering_by_density_of_states_microvolt_per_K": {"300 K": [387, 197, 55, 13], "600 K": [474, 279, 106, 14], "900 K": [525, 328, 143, 23]}, "seebeck_coefficient_by_axis_microvolt_per_K": {"a": {"300 K": [431, 238, 83, 40], "600 K": [523, 326, 148, 69], "900 K": [584, 387, 203, 93]}, "c": {"300 K": [431, 238, 81, 22], "600 K": [524, 327, 149, 41], "900 K": [580, 382, 196, 61]}}, "conductivity_over_relaxation_time_1e18_per_ohm_m_s": {"300 K": [0.045, 0.45, 4.4, 42], "600 K": [0.044, 0.44, 4.4, 41], "900 K": [0.044, 0.44, 4.3, 40]}, "conductivity_over_relaxation_time_by_axis_1e18_per_ohm_m_s": {"a": {"300 K": [0.048, 0.48, 4.7, 47], "600 K": [0.047, 0.47, 4.6, 46], "900 K": [0.046, 0.46, 4.6, 45]}, "c": {"300 K": [0.04, 0.4, 3.9, 31], "600 K": [0.039, 0.39, 3.9, 30], "900 K": [0.038, 0.38, 3.8, 29]}}, "undoped_seebeck_coefficient_microvolt_per_K": {"900 K": -98}, "undoped_seebeck_coefficient_with_scattering_by_density_of_states_microvolt_per_K": {"900 K": 661}, "undoped_seebeck_coefficient_by_axis_microvolt_per_K": {"a": {"900 K": -143}, "c": {"900 K": null}}, "undoped_conductivity_over_relaxation_time_1e18_per_ohm_m_s": {"900 K": 0.00086}, "undoped_conductivity_over_relaxation_time_by_axis_1e18_per_ohm_m_s": {"a": {"900 K": 0.00095}, "c": {"900 K": 0.00068}}, "undoped_carriers_of_each_sign_per_cm3": {"900 K": 9600000000000000.0}, "fermi_level_below_the_valence_band_top_eV": {"300 K": [-0.06, 0.0, 0.12, 0.48], "600 K": [-0.18, -0.06, 0.1, 0.47], "900 K": [-0.33, -0.14, 0.07, 0.46]}, "conductivity_mass_in_electron_masses": {"300 K": [0.62, 0.62, 0.64, 0.68], "600 K": [0.63, 0.63, 0.65, 0.69], "900 K": [0.64, 0.65, 0.65, 0.71]}, "seebeck_mass_in_electron_masses": {"300 K": [0.62, 0.62, 0.62, 1.2], "600 K": [0.63, 0.63, 0.65, 1.1], "900 K": [0.67, 0.67, 0.69, 0.99]}, "highest_power_factor_over_relaxation_time_1e10_W_per_m_K2_s": {"300 K": 5.3, "600 K": 16, "900 K": 29}, "doping_at_that_power_factor_per_cm3": {"300 K": 9e+20, "600 K": 1e+21, "900 K": 1e+21}, "seebeck_coefficient_at_that_power_factor_microvolt_per_K": {"300 K": 38, "600 K": 63, "900 K": 87}, "with_a_coefficient_of_at_least_100_microvolt_per_K": {"highest_power_factor_over_relaxation_time_1e10_W_per_m_K2_s": {"300 K": 3.3, "600 K": 10, "900 K": 27}, "doping_at_that_power_factor_per_cm3": {"300 K": 4e+19, "600 K": 2e+20, "900 K": 7e+20}, "seebeck_coefficient_at_that_power_factor_microvolt_per_K": {"300 K": 131, "600 K": 100, "900 K": 101}}, "gap_of_these_bands_eV": 1.51}, "ground_state": {"method": "r²SCAN+rVV10", "program": "dft", "energy_above_hull_meV_per_atom": 0, "magnetic_order": "none"}, "notes_on_the_results": {"notes": ["The bands are r²SCAN's, corrected by a fit to HSE06's own levels at 50 k-points. Near the edges the fit misses a point that is left out of it by about 4 meV, on average.", "The bands have a gap of 1.51 eV, against a gap of 1.11 eV in r²SCAN with spin–orbit coupling.", "The sums count the calculated bands' states within 1.2 eV of the band edges, with BoltzTraP2's limit on the Fermi function's argument (fd._FD_XMAX) set to 60. For the second set, our script finds the mean squared velocity at each energy in bins of 0.005 meV, on up to eight randomly shifted k-meshes.", "BoltzTraP2 interpolated the bands from 351 k-points that symmetry leaves distinct, and misses further points near the edges by about 1 meV. The crystal's lattice planes lie up to 12.5 Å apart, so each k-point near a band edge was put on a line of 12 across the zone, at right angles to those planes. As a check, the sums were repeated with lines of half as many, and with a Fourier series that is smoother from one line to the next, each time with other random shifts. That changes the given tables of Seebeck coefficients and conductivities by 5% or less, with a coefficient's size taken as at least 86 μV/K and at most 500. Any that it changes by over 5%, or doesn't give, is null, as is an axis's coefficient wherever its conductivity is. So is any mass or power factor that rests on one, or itself changes by over 10%, or whose best doping isn't settled.", "The undoped values hang on the gap, and the coefficient above all on the assumption that electrons and holes have the same relaxation time. At 900 K the two sets disagree even in its sign, so the bands alone don't settle it. At 900 K they hold only for a perfect crystal, since a real one's defects can outnumber so few carriers. At 300 and 600 K so few carriers cross the gap that they aren't given.", "The highest power factor is sought among the dopings of 10¹⁷ to 10²¹ per cm³ that give the coefficient the carriers' own sign, and leave the Fermi level within 0.5 eV of the gap. At 300, 600 and 900 K its coefficient is under 100 μV/K in size, so the carriers' own conduction of heat would leave a poor thermoelectric."]}, "run_times": {"this_property": ["r²SCAN single point, 2 runs (6 atoms): 3 s (98 k-points) and 3 s (432 k-points) on 4 vCPUs (AMD EPYC).", "r²SCAN single point with band energies, 3 runs (6 atoms, 98 k-points): from 2 s (bands at 21 k-points) to 6 s (bands at 79 k-points) on 4 vCPUs (AMD EPYC), summing to 11 s.", "r²SCAN+SOC single point with band energies, 4 runs (6 atoms, 98 k-points): from 24 s (bands at 24 k-points) to 37 s (bands at 16 k-points) on 4 vCPUs, summing to 2.2 min.", "r²SCAN+SOC single point with band energies, 2 runs (6 atoms, 98 k-points): 19 s (bands at 98 k-points) and 63 s (bands at 213 k-points) on 16 vCPUs.", "Gaussian-process model of a hybrid's correction to the bands, 3 runs: 2 s each on 4 vCPUs (AMD EPYC), summing to 6 s.", "HSE06+SOC single point with band energies, 2 runs (6 atoms, 98 k-points, light settings): 3.1 min (bands at 19 k-points) and 5.0 min (bands at 15 k-points) on 16 vCPUs (AMD EPYC).", "BoltzTraP2, band interpolation and Boltzmann transport, 3 runs (6 atoms, 6 bands): from 14 s (258 irreducible k-points) to 19 s (351 irreducible k-points) on 4 vCPUs (AMD EPYC), summing to 50 s.", "Together these used 2.8 vCPU-hours."]}}